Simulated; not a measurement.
{"material": "amorphous Hf₀.₆Si₀.₄O₁.₄₅N₀.₃₆ on InAlAs₂", "family": "amorphous insulators on silicon, germanium and other cubic channels", "design": {"channel": "InAlAs2", "host": "Hf", "guest": "Si", "share": 0.4, "nitrogen": 0.2}, "what": "one periodic stack of amorphous Hf₀.₆Si₀.₄O₁.₄₅N₀.₃₆ and InAlAs₂(001), with two interfaces", "formula": "Al24Hf32In24As40N22O85Si21", "method": "A stack is periodic, with two abrupt interfaces on InAlAs₂(001), and has no native oxide, interlayer, hydrogen or fixed charge. Both of the channel's faces end in Al and In. The insulator has just enough extra anions to take the electrons of the faces' cut bonds. The channel is an unstrained, ordered cell of eight atoms, and not a random alloy. The insulator was melted and quenched between the faces by the learned potential PET-MAD, with every mass set to 25 u, under restraints that keep the channel whole, its back bonds free of anions, the anions apart and the film unpolarised. Then r²SCAN relaxed it for up to about eight steps at one k-point, with the channel's inner planes held, and lined up the two sides by the potentials at their atoms. The insulator's edges are medians over 6 cells of the glass alone, which PET-MAD quenched and r²SCAN relaxed. They are from PBE0 with 1/ε∞ of exact exchange, in one snapshot of PET-MAD's zero-point and 300 K vibrations. The channel's edges are HSE06's at r²SCAN's lattice, with the valence edge raised as spin–orbit coupling raises r²SCAN's. The code is our DFT code, but for the channel's lattice and spin–orbit shift and the glass's ε∞, which are VASP's.", "check_against_measurements": {"summary": "This method failed its check, against internal photoemission from one group on 12 channels and photoemission from seven groups on silicon. Between channels, a change in the insulator's conduction edge over the channel's valence edge was 0.68 eV off (root mean square), where 0.5 was allowed and predicting no change gives 0.70. A change of insulator was 0.69 eV off for electrons, against 0.64, and 0.87 for holes, against 0.92. Without silica, both were about twice as far off as predicting no change. Against internal photoemission, the conduction edges of insulators other than silica lay 0.5 eV too low on silicon, on average, and 0.5 eV too high on germanium. Barriers for holes were 0.7 eV too high on average, and Al₂O₃'s and HfO₂'s on silicon 0.9 to 2.3 eV too high. Nine of the alloy channels weren't compared, SiGe among them. The channel's gap, which the barrier for electrons subtracts, is unchecked, as are the density, the permittivity and the bonds.", "properties": {}}, "caveats": ["The potential feels no long-range field, and it sets where the ions near the interface end up, and so the interface's dipole. Melting eight pairs again in r²SCAN moved their mean barriers by up to 0.7 eV, and the standard errors leave that out.", "A stack has a gap if r²SCAN gives it over 0.3 eV at its one k-point. The others are averaged in, and the mean is unsound if they are the majority.", "By our own rule, a cell is partly crystallised if its cations' strongest Bragg peak is over half a perfect crystal's. Glassy ones have 0.15 to 0.4 of it, and some lie between.", "The hybrid's gaps of these glasses can miss those of real films by about 2 eV either way. Silica's is 9.9 eV against a measured 8.9 (Afanas'ev and Stesmans, 2000)."], "this_stack": {"electron_barrier_ev": 1.88, "hole_barrier_ev": 2.498, "r2scan_gap_at_one_k_point_ev": 1.671}, "mean_of_all_stacks": {"electron_barrier_ev": 1.953, "hole_barrier_ev": 2.42, "percent_with_a_gap": 100.0}, "partly_crystallised": false, "strongest_bragg_peak_of_the_cations": 0.17, "mean_atom_of_the_channel_faces": {"bonds_to_insulator_anions": 2.062, "bonds_to_insulator_cations": 0.062, "bonds_along_the_face": 0.0, "share_with_under_four_bonds": 0.0}, "largest_force_left_ev_angstrom": 0.133, "quench_ps": 13.8, "structure_from_learned_potential": {"lattice_angstrom": [[11.771, 0.0, 0.0], [0.0, 11.771, 0.0], [0.0, 0.0, 33.002]], "sites_fractional": [["Al", 0.0155, 0.9838, 0.4385], ["In", 0.2325, 0.2682, 0.4463], ["Al", 0.9605, 0.5391, 0.4615], ["In", 0.2276, 0.6932, 0.4376], ["Al", 0.4674, 0.9849, 0.456], ["In", 0.8099, 0.2653, 0.4443], ["Al", 0.5474, 0.5241, 0.4498], ["In", 0.7725, 0.8032, 0.4413], ["As", 0.1075, 0.3972, 0.401], ["As", 0.3783, 0.1292, 0.4088], ["As", 0.126, 0.8568, 0.3977], ["As", 0.4081, 0.6207, 0.3989], ["As", 0.628, 0.3648, 0.4082], ["As", 0.9135, 0.1269, 0.396], ["As", 0.6014, 0.8916, 0.4036], ["As", 0.8796, 0.6401, 0.4018], ["Al", 0.0163, 0.264, 0.3545], ["In", 0.2563, 0.0049, 0.3577], ["Al", 0.9977, 0.7467, 0.3547], ["In", 0.256, 0.4996, 0.3562], ["Al", 0.5011, 0.248, 0.3606], ["In", 0.7516, 0.0067, 0.3577], ["Al", 0.5046, 0.7574, 0.3562], ["In", 0.7495, 0.5008, 0.3586], ["As", 0.1142, 0.125, 0.3121], ["As", 0.3858, 0.375, 0.3121], ["As", 0.1142, 0.625, 0.3121], ["As", 0.3858, 0.875, 0.3121], ["As", 0.6142, 0.125, 0.3121], ["As", 0.8858, 0.375, 0.3121], ["As", 0.6142, 0.625, 0.3121], ["As", 0.8858, 0.875, 0.3121], ["Al", 0.0, 0.0, 0.2675], ["In", 0.25, 0.25, 0.2675], ["Al", 0.0, 0.5, 0.2675], ["In", 0.25, 0.75, 0.2675], ["Al", 0.5, 0.0, 0.2675], ["In", 0.75, 0.25, 0.2675], ["Al", 0.5, 0.5, 0.2675], ["In", 0.75, 0.75, 0.2675], ["As", 0.1142, 0.375, 0.2229], ["As", 0.3858, 0.125, 0.2229], ["As", 0.1142, 0.875, 0.2229], ["As", 0.3858, 0.625, 0.2229], ["As", 0.6142, 0.375, 0.2229], ["As", 0.8858, 0.125, 0.2229], ["As", 0.6142, 0.875, 0.2229], ["As", 0.8858, 0.625, 0.2229], ["Al", 0.0, 0.25, 0.1783], ["In", 0.25, 0.0, 0.1783], ["Al", 0.0, 0.75, 0.1783], ["In", 0.25, 0.5, 0.1783], ["Al", 0.5, 0.25, 0.1783], ["In", 0.75, 0.0, 0.1783], ["Al", 0.5, 0.75, 0.1783], ["In", 0.75, 0.5, 0.1783], ["As", 0.1142, 0.125, 0.1338], ["As", 0.3858, 0.375, 0.1338], ["As", 0.1142, 0.625, 0.1338], ["As", 0.3858, 0.875, 0.1338], ["As", 0.6142, 0.125, 0.1338], ["As", 0.8858, 0.375, 0.1338], ["As", 0.6142, 0.625, 0.1338], ["As", 0.8858, 0.875, 0.1338], ["Al", 0.0105, 0.9909, 0.0918], ["In", 0.2442, 0.2571, 0.0898], ["Al", 0.001, 0.4998, 0.09], ["In", 0.2555, 0.7488, 0.0845], ["Al", 0.4957, 0.0056, 0.0893], ["In", 0.7432, 0.2567, 0.0861], ["Al", 0.5032, 0.5033, 0.0846], ["In", 0.7438, 0.7527, 0.0898], ["As", 0.1174, 0.3845, 0.0427], ["As", 0.3816, 0.1378, 0.0455], ["As", 0.118, 0.8819, 0.0407], ["As", 0.3998, 0.6347, 0.0348], ["As", 0.618, 0.3848, 0.0358], ["As", 0.8967, 0.118, 0.0521], ["As", 0.6137, 0.8853, 0.0462], ["As", 0.876, 0.6167, 0.0506], ["Al", 0.0112, 0.2311, 0.0067], ["In", 0.2358, 0.0383, 0.9981], ["Al", 0.9758, 0.7524, 0.0076], ["In", 0.261, 0.5007, 0.9939], ["Al", 0.4747, 0.2727, 0.9958], ["In", 0.7856, 0.9807, 0.0074], ["Al", 0.5546, 0.7506, 0.9908], ["In", 0.7585, 0.5215, 0.9901], ["N", 0.2552, 0.0994, 0.6325], ["Si", 0.8879, 0.3257, 0.9328], ["O", 0.5662, 0.6485, 0.7088], ["N", 0.1476, 0.2441, 0.7461], ["O", 0.8856, 0.7939, 0.6146], ["O", 0.5933, 0.812, 0.825], ["Si", 0.238, 0.9604, 0.6487], ["O", 0.0728, 0.2624, 0.578], ["O", 0.5128, 0.0089, 0.7982], ["O", 0.7724, 0.6015, 0.6574], ["O", 0.8724, 0.1785, 0.5019], ["Hf", 0.75, 0.7895, 0.9375], ["Hf", 0.339, 0.3902, 0.907], ["Si", 0.9726, 0.0191, 0.815], ["N", 0.6656, 0.4021, 0.6203], ["Hf", 0.5286, 0.2512, 0.7023], ["Si", 0.8068, 0.0783, 0.7523], ["Hf", 0.044, 0.1248, 0.6094], ["Hf", 0.1185, 0.5191, 0.8203], ["Hf", 0.8955, 0.0111, 0.5166], ["O", 0.6141, 0.878, 0.5869], ["O", 0.6335, 0.3575, 0.7447], ["Hf", 0.5894, 0.0341, 0.5516], ["N", 0.8507, 0.52, 0.7649], ["O", 0.7289, 0.6393, 0.5584], ["O", 0.7252, 0.7702, 0.5018], ["N", 0.2885, 0.4903, 0.8539], ["Hf", 0.8176, 0.5518, 0.8776], ["O", 0.7542, 0.9803, 0.545], ["Hf", 0.0386, 0.5792, 0.929], ["Hf", 0.6153, 0.5512, 0.6495], ["O", 0.7137, 0.9806, 0.7604], ["Si", 0.9727, 0.5901, 0.7511], ["Si", 0.3183, 0.9453, 0.9035], ["N", 0.2067, 0.5134, 0.9306], ["O", 0.774, 0.1917, 0.776], ["O", 0.1992, 0.9957, 0.8875], ["Hf", 0.4278, 0.8411, 0.8299], ["O", 0.3542, 0.984, 0.9481], ["O", 0.0108, 0.2862, 0.9104], ["N", 0.0812, 0.1176, 0.8144], ["N", 0.8079, 0.6929, 0.826], ["O", 0.6409, 0.5668, 0.7846], ["O", 0.7475, 0.7291, 0.7455], ["O", 0.925, 0.0239, 0.7684], ["O", 0.2324, 0.2544, 0.9029], ["O", 0.4324, 0.5166, 0.4813], ["O", 0.79, 0.2487, 0.908], ["O", 0.5219, 0.4419, 0.6864], ["O", 0.0866, 0.0255, 0.4834], ["O", 0.8092, 0.1112, 0.704], ["Hf", 0.5362, 0.5014, 0.7436], ["O", 0.5496, 0.0349, 0.495], ["O", 0.111, 0.719, 0.9027], ["N", 0.3639, 0.2526, 0.72], ["O", 0.0194, 0.8955, 0.8293], ["Hf", 0.7731, 0.057, 0.8921], ["O", 0.2981, 0.4824, 0.546], ["O", 0.1196, 0.2533, 0.4972], ["O", 0.6961, 0.8172, 0.6792], ["O", 0.1921, 0.9826, 0.6973], ["O", 0.5523, 0.0954, 0.7253], ["O", 0.1439, 0.3286, 0.672], ["Si", 0.147, 0.0252, 0.5286], ["N", 0.243, 0.117, 0.5462], ["N", 0.1169, 0.161, 0.9718], ["N", 0.1014, 0.9262, 0.6328], ["Hf", 0.8274, 0.3555, 0.6192], ["O", 0.4657, 0.2886, 0.883], ["Si", 0.7464, 0.6308, 0.5092], ["Hf", 0.0344, 0.8353, 0.5826], ["O", 0.8962, 0.3164, 0.6845], ["Si", 0.1227, 0.228, 0.9287], ["Hf", 0.5442, 0.3014, 0.5936], ["O", 0.8972, 0.2816, 0.9785], ["O", 0.5364, 0.1634, 0.9684], ["N", 0.0268, 0.0197, 0.5593], ["N", 0.3947, 0.4644, 0.7787], ["O", 0.8885, 0.6996, 0.9061], ["O", 0.3997, 0.6724, 0.8263], ["Hf", 0.7682, 0.3564, 0.7847], ["Si", 0.0515, 0.9689, 0.681], ["N", 0.662, 0.6672, 0.8866], ["O", 0.2669, 0.7089, 0.5003], ["N", 0.7303, 0.9926, 0.947], ["O", 0.338, 0.179, 0.8142], ["Hf", 0.4659, 0.8146, 0.6061], ["O", 0.3827, 0.3633, 0.9674], ["O", 0.5454, 0.86, 0.7388], ["Hf", 0.0386, 0.3576, 0.7174], ["O", 0.5552, 0.8496, 0.9496], ["Si", 0.8957, 0.1743, 0.6734], ["Si", 0.5594, 0.566, 0.893], ["Hf", 0.5017, 0.1429, 0.8384], ["N", 0.6137, 0.107, 0.8847], ["O", 0.1977, 0.8937, 0.5355], ["N", 0.0285, 0.114, 0.6772], ["Hf", 0.1645, 0.5867, 0.53], ["O", 0.5223, 0.5012, 0.8495], ["Hf", 0.7647, 0.8047, 0.5658], ["Si", 0.6338, 0.7677, 0.719], ["O", 0.3622, 0.899, 0.4779], ["O", 0.1098, 0.6897, 0.572], ["O", 0.0874, 0.4401, 0.5356], ["N", 0.6772, 0.672, 0.9739], ["N", 0.994, 0.5418, 0.8608], ["Hf", 0.2318, 0.046, 0.8307], ["O", 0.3406, 0.8735, 0.6421], ["O", 0.0809, 0.4965, 0.7495], ["O", 0.1756, 0.6745, 0.836], ["Si", 0.4051, 0.4341, 0.5179], ["O", 0.3607, 0.258, 0.5848], ["Hf", 0.3059, 0.3079, 0.7741], ["Si", 0.5776, 0.9896, 0.7545], ["Si", 0.3305, 0.1203, 0.5877], ["Si", 0.7642, 0.6292, 0.7812], ["O", 0.607, 0.2642, 0.8216], ["Hf", 0.2687, 0.6475, 0.888], ["O", 0.0476, 0.6478, 0.9817], ["O", 0.5184, 0.2177, 0.6461], ["O", 0.4096, 0.0024, 0.8698], ["N", 0.876, 0.1832, 0.6225], ["O", 0.9188, 0.3936, 0.4703], ["O", 0.9522, 0.8866, 0.6944], ["O", 0.3383, 0.3224, 0.4983], ["Si", 0.0717, 0.2447, 0.791], ["O", 0.1521, 0.3425, 0.8131], ["N", 0.8741, 0.4706, 0.9331], ["O", 0.8877, 0.9354, 0.461], ["O", 0.9547, 0.3068, 0.7755], ["Si", 0.3128, 0.8308, 0.5163], ["O", 0.1009, 0.5922, 0.4715], ["O", 0.8736, 0.8323, 0.9811], ["O", 0.6335, 0.4598, 0.9126], ["O", 0.439, 0.0343, 0.584], ["O", 0.9174, 0.837, 0.5385], ["Si", 0.403, 0.5306, 0.825], ["Hf", 0.2213, 0.1903, 0.6902], ["O", 0.3989, 0.8038, 0.5527], ["Hf", 0.9667, 0.3176, 0.523], ["O", 0.9621, 0.6514, 0.708], ["O", 0.021, 0.6616, 0.7895], ["O", 0.8765, 0.6022, 0.4988], ["O", 0.2935, 0.9142, 0.8037], ["O", 0.6625, 0.568, 0.4778], ["Hf", 0.8535, 0.7481, 0.6753], ["Hf", 0.5547, 0.0232, 0.9394], ["O", 0.5092, 0.4058, 0.5466], ["O", 0.5177, 0.6645, 0.6212], ["O", 0.7627, 0.4091, 0.8441], ["O", 0.88, 0.0652, 0.8466], ["Hf", 0.0048, 0.7318, 0.849], ["O", 0.8658, 0.3838, 0.5644], ["O", 0.3438, 0.8139, 0.8881], ["Si", 0.7002, 0.7671, 0.8506], ["Hf", 0.2169, 0.3027, 0.5449], ["Hf", 0.6428, 0.3151, 0.8793], ["O", 0.4339, 0.5827, 0.9133], ["O", 0.7494, 0.8762, 0.8774], ["O", 0.6295, 0.1885, 0.5642]]}, "structure_after_r2scan": {"lattice_angstrom": [[11.771, 0.0, 0.0], [0.0, 11.771, 0.0], [0.0, 0.0, 33.002]], "sites_fractional": [["Al", 0.0079, 0.9816, 0.4384], ["In", 0.227, 0.2629, 0.447], ["Al", 0.9499, 0.5356, 0.4622], ["In", 0.2172, 0.6876, 0.4376], ["Al", 0.4607, 0.9809, 0.4567], ["In", 0.8013, 0.2621, 0.4444], ["Al", 0.5348, 0.5216, 0.4484], ["In", 0.7654, 0.7984, 0.4411], ["As", 0.105, 0.3944, 0.4018], ["As", 0.375, 0.1272, 0.4095], ["As", 0.1212, 0.8552, 0.3983], ["As", 0.401, 0.6229, 0.3993], ["As", 0.6222, 0.3628, 0.4079], ["As", 0.9088, 0.1266, 0.3963], ["As", 0.5962, 0.8897, 0.4039], ["As", 0.8761, 0.6385, 0.4019], ["Al", 0.0147, 0.2624, 0.3548], ["In", 0.254, 0.0023, 0.3581], ["Al", 0.9954, 0.7454, 0.3545], ["In", 0.2534, 0.497, 0.3565], ["Al", 0.4983, 0.246, 0.3601], ["In", 0.7488, 0.004, 0.358], ["Al", 0.5024, 0.7561, 0.356], ["In", 0.747, 0.498, 0.3588], ["As", 0.1142, 0.125, 0.3121], ["As", 0.3858, 0.375, 0.3121], ["As", 0.1142, 0.625, 0.3121], ["As", 0.3858, 0.875, 0.3121], ["As", 0.6142, 0.125, 0.3121], ["As", 0.8858, 0.375, 0.3121], ["As", 0.6142, 0.625, 0.3121], ["As", 0.8858, 0.875, 0.3121], ["Al", 0.0, 0.0, 0.2675], ["In", 0.25, 0.25, 0.2675], ["Al", 0.0, 0.5, 0.2675], ["In", 0.25, 0.75, 0.2675], ["Al", 0.5, 0.0, 0.2675], ["In", 0.75, 0.25, 0.2675], ["Al", 0.5, 0.5, 0.2675], ["In", 0.75, 0.75, 0.2675], ["As", 0.1142, 0.375, 0.2229], ["As", 0.3858, 0.125, 0.2229], ["As", 0.1142, 0.875, 0.2229], ["As", 0.3858, 0.625, 0.2229], ["As", 0.6142, 0.375, 0.2229], ["As", 0.8858, 0.125, 0.2229], ["As", 0.6142, 0.875, 0.2229], ["As", 0.8858, 0.625, 0.2229], ["Al", 0.0, 0.25, 0.1783], ["In", 0.25, 0.0, 0.1783], ["Al", 0.0, 0.75, 0.1783], ["In", 0.25, 0.5, 0.1783], ["Al", 0.5, 0.25, 0.1783], ["In", 0.75, 0.0, 0.1783], ["Al", 0.5, 0.75, 0.1783], ["In", 0.75, 0.5, 0.1783], ["As", 0.1142, 0.125, 0.1338], ["As", 0.3858, 0.375, 0.1338], ["As", 0.1142, 0.625, 0.1338], ["As", 0.3858, 0.875, 0.1338], ["As", 0.6142, 0.125, 0.1338], ["As", 0.8858, 0.375, 0.1338], ["As", 0.6142, 0.625, 0.1338], ["As", 0.8858, 0.875, 0.1338], ["Al", 0.009, 0.9912, 0.0916], ["In", 0.2421, 0.2582, 0.0898], ["Al", 0.9997, 0.5003, 0.0898], ["In", 0.2539, 0.7488, 0.0852], ["Al", 0.4948, 0.0058, 0.0893], ["In", 0.7418, 0.2569, 0.0871], ["Al", 0.5009, 0.5034, 0.0848], ["In", 0.7431, 0.7531, 0.0906], ["As", 0.1111, 0.3815, 0.0422], ["As", 0.3772, 0.1354, 0.0457], ["As", 0.1138, 0.8777, 0.0406], ["As", 0.3934, 0.6326, 0.0352], ["As", 0.6133, 0.3807, 0.0369], ["As", 0.89, 0.1152, 0.0529], ["As", 0.6092, 0.8815, 0.0467], ["As", 0.8708, 0.6141, 0.0509], ["Al", 0.0034, 0.2264, 0.0072], ["In", 0.2292, 0.036, 0.999], ["Al", 0.9703, 0.7479, 0.0078], ["In", 0.2534, 0.4979, 0.9941], ["Al", 0.4678, 0.2705, 0.9967], ["In", 0.7812, 0.9761, 0.0079], ["Al", 0.5474, 0.7442, 0.9928], ["In", 0.751, 0.5159, 0.9916], ["N", 0.2432, 0.0922, 0.6326], ["Si", 0.877, 0.3174, 0.9337], ["O", 0.5544, 0.644, 0.7091], ["N", 0.1337, 0.2331, 0.7474], ["O", 0.8749, 0.7862, 0.6144], ["O", 0.5773, 0.805, 0.8267], ["Si", 0.227, 0.9531, 0.6486], ["O", 0.0622, 0.2554, 0.5784], ["O", 0.4977, 0.0021, 0.7985], ["O", 0.7581, 0.5952, 0.6581], ["O", 0.8633, 0.1723, 0.5025], ["Hf", 0.74, 0.784, 0.939], ["Hf", 0.3306, 0.3871, 0.9073], ["Si", 0.9578, 0.0147, 0.8159], ["N", 0.6537, 0.3929, 0.6217], ["Hf", 0.5143, 0.2462, 0.7032], ["Si", 0.7946, 0.0717, 0.752], ["Hf", 0.036, 0.1172, 0.6094], ["Hf", 0.1024, 0.5132, 0.8203], ["Hf", 0.8867, 0.0044, 0.5163], ["O", 0.6035, 0.8717, 0.5874], ["O", 0.6163, 0.3524, 0.7459], ["Hf", 0.581, 0.0277, 0.5526], ["N", 0.8367, 0.5133, 0.7653], ["O", 0.7147, 0.6357, 0.558], ["O", 0.7154, 0.7671, 0.5015], ["N", 0.2742, 0.485, 0.8542], ["Hf", 0.802, 0.5435, 0.8794], ["O", 0.7454, 0.9745, 0.5454], ["Hf", 0.026, 0.5724, 0.9299], ["Hf", 0.6023, 0.5436, 0.6495], ["O", 0.7013, 0.9758, 0.7626], ["Si", 0.959, 0.5823, 0.7508], ["Si", 0.3082, 0.9402, 0.904], ["N", 0.1964, 0.5087, 0.9312], ["O", 0.7608, 0.1887, 0.773], ["O", 0.1867, 0.9891, 0.8897], ["Hf", 0.4114, 0.8366, 0.8294], ["O", 0.3501, 0.9809, 0.9479], ["O", 0.0005, 0.2792, 0.9114], ["N", 0.0668, 0.1125, 0.8173], ["N", 0.7934, 0.6851, 0.8269], ["O", 0.6274, 0.5592, 0.7848], ["O", 0.734, 0.7233, 0.7468], ["O", 0.9139, 0.0204, 0.7687], ["O", 0.2232, 0.2512, 0.9037], ["O", 0.4209, 0.5043, 0.4799], ["O", 0.7787, 0.241, 0.9092], ["O", 0.5075, 0.4361, 0.6867], ["O", 0.0771, 0.0199, 0.484], ["O", 0.7975, 0.0971, 0.7031], ["Hf", 0.5212, 0.497, 0.7436], ["O", 0.5419, 0.0293, 0.4963], ["O", 0.0971, 0.7112, 0.9031], ["N", 0.3504, 0.2449, 0.7221], ["O", 0.0012, 0.8905, 0.8308], ["Hf", 0.7576, 0.0447, 0.8916], ["O", 0.2888, 0.4749, 0.5451], ["O", 0.1102, 0.2502, 0.4973], ["O", 0.6867, 0.8125, 0.68], ["O", 0.182, 0.975, 0.6972], ["O", 0.5411, 0.0896, 0.7259], ["O", 0.1326, 0.3188, 0.6736], ["Si", 0.1374, 0.0186, 0.529], ["N", 0.2317, 0.1118, 0.5468], ["N", 0.1097, 0.1571, 0.973], ["N", 0.0907, 0.918, 0.6331], ["Hf", 0.815, 0.3447, 0.6195], ["O", 0.4551, 0.2816, 0.883], ["Si", 0.7327, 0.627, 0.5088], ["Hf", 0.0241, 0.8278, 0.5822], ["O", 0.8836, 0.3041, 0.6849], ["Si", 0.1138, 0.2226, 0.9292], ["Hf", 0.5314, 0.2938, 0.5944], ["O", 0.8879, 0.2746, 0.9795], ["O", 0.5339, 0.1628, 0.9699], ["N", 0.0174, 0.0121, 0.5596], ["N", 0.3802, 0.4587, 0.7789], ["O", 0.8751, 0.6911, 0.9073], ["O", 0.3825, 0.6681, 0.826], ["Hf", 0.7529, 0.3508, 0.7851], ["Si", 0.0413, 0.9598, 0.6812], ["N", 0.6481, 0.6603, 0.8878], ["O", 0.2587, 0.7027, 0.5001], ["N", 0.723, 0.9857, 0.9477], ["O", 0.3246, 0.1735, 0.8154], ["Hf", 0.4554, 0.808, 0.606], ["O", 0.3752, 0.36, 0.9681], ["O", 0.5342, 0.8547, 0.7391], ["Hf", 0.0252, 0.3476, 0.7181], ["O", 0.5487, 0.8435, 0.9519], ["Si", 0.8837, 0.1621, 0.6729], ["Si", 0.5458, 0.5592, 0.8931], ["Hf", 0.4887, 0.1366, 0.8397], ["N", 0.5974, 0.0964, 0.8871], ["O", 0.1895, 0.8877, 0.5356], ["N", 0.0169, 0.1044, 0.6778], ["Hf", 0.1555, 0.5804, 0.5301], ["O", 0.5061, 0.4972, 0.8497], ["Hf", 0.7544, 0.7996, 0.5655], ["Si", 0.6227, 0.7622, 0.7194], ["O", 0.3549, 0.8945, 0.4783], ["O", 0.1012, 0.6837, 0.572], ["O", 0.0763, 0.4356, 0.5369], ["N", 0.6696, 0.6659, 0.9757], ["N", 0.9798, 0.5352, 0.8611], ["Hf", 0.2189, 0.0405, 0.8324], ["O", 0.3303, 0.867, 0.642], ["O", 0.0665, 0.4882, 0.7493], ["O", 0.159, 0.6685, 0.8362], ["Si", 0.3966, 0.4247, 0.5176], ["O", 0.3491, 0.2519, 0.5856], ["Hf", 0.2908, 0.3023, 0.7756], ["Si", 0.5656, 0.9843, 0.7554], ["Si", 0.3196, 0.114, 0.588], ["Si", 0.7505, 0.6224, 0.7821], ["O", 0.6001, 0.252, 0.8229], ["Hf", 0.2541, 0.6419, 0.8882], ["O", 0.0409, 0.6426, 0.9821], ["O", 0.501, 0.2123, 0.6474], ["O", 0.3915, 0.9971, 0.8682], ["N", 0.8662, 0.1728, 0.6221], ["O", 0.9097, 0.3899, 0.4706], ["O", 0.944, 0.8758, 0.6951], ["O", 0.3315, 0.3107, 0.4993], ["Si", 0.0578, 0.2376, 0.7924], ["O", 0.1385, 0.3363, 0.8137], ["N", 0.8627, 0.4627, 0.9341], ["O", 0.8805, 0.9313, 0.4605], ["O", 0.9418, 0.3006, 0.7765], ["Si", 0.3042, 0.8248, 0.5161], ["O", 0.0898, 0.5883, 0.4724], ["O", 0.8666, 0.8268, 0.9817], ["O", 0.6218, 0.4529, 0.9122], ["O", 0.4285, 0.0282, 0.5841], ["O", 0.9078, 0.8305, 0.5383], ["Si", 0.387, 0.5263, 0.8249], ["Hf", 0.2099, 0.1806, 0.6918], ["O", 0.3896, 0.7966, 0.5527], ["Hf", 0.9563, 0.3123, 0.523], ["O", 0.9486, 0.6419, 0.7074], ["O", 0.0057, 0.6548, 0.7893], ["O", 0.8625, 0.596, 0.4988], ["O", 0.2749, 0.9086, 0.8044], ["O", 0.6475, 0.5665, 0.4775], ["Hf", 0.8423, 0.7412, 0.6747], ["Hf", 0.5462, 0.0191, 0.9429], ["O", 0.4995, 0.3985, 0.5472], ["O", 0.5048, 0.6578, 0.6213], ["O", 0.7501, 0.4015, 0.8451], ["O", 0.8611, 0.0627, 0.8455], ["Hf", 0.9898, 0.7249, 0.8491], ["O", 0.8556, 0.3761, 0.5653], ["O", 0.3322, 0.8082, 0.8887], ["Si", 0.6854, 0.7589, 0.8514], ["Hf", 0.2062, 0.2977, 0.5454], ["Hf", 0.6329, 0.3059, 0.8805], ["O", 0.4208, 0.5733, 0.9142], ["O", 0.7365, 0.8679, 0.8779], ["O", 0.6207, 0.1811, 0.5671]]}, "definitions": "The barrier for holes is the channel's valence edge less the insulator's, and that for electrons is the insulator's conduction edge less the channel's. By our own rule, the glass's valence edge passes over one filled level for every 20 anions, which in oxides usually puts it 0.2 to 0.7 eV under the highest, and with nitrogen can put it further. Its conduction edge passes over up to as many empty levels that are spread over fewer than ten atoms.", "run_times": ["r²SCAN and HSE06 on the channel's crystal in our DFT code (8 atoms): 322 s on 16 vCPUs (Intel Xeon).", "melt, quench and vibrations of the glass with PET-MAD, 6 runs (107 atoms): 1,753 to 2,466 s each on 4 vCPUs (AMD EPYC).", "r²SCAN relaxation of the glass in our DFT code, 6 runs (107 atoms): 233 to 1,098 s each on 16 vCPUs (Intel Xeon).", "levels of the glass in our DFT code, once with HSE06 and twice with dielectric-dependent PBE0, 6 runs (107 atoms): 593 to 858 s each on 16 vCPUs (Intel Xeon).", "melt and quench of the insulator on the channel with PET-MAD, 10 runs (248 atoms): 673 to 1,299 s each on 16 vCPUs (AMD EPYC, Intel Xeon).", "r²SCAN relaxation of the stack in our DFT code, 10 runs (248 atoms): 356 to 1,072 s each on 16 vCPUs (AMD EPYC, Intel Xeon)."]}